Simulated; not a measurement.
{"formula": "NaLiB4O7", "space_group": "Fdd2", "property": "spin–orbit splittings at the band edges", "method": {"name": "r²SCAN with spin–orbit coupling", "program": "dft", "known_error": "In our tests on 11 semiconductors with no atom heavier than tellurium, r²SCAN's split-off energies were typically 5% under the measured ones (in Carrier and Wei, arXiv:cond-mat/0403409), while its gaps are usually too narrow, and its spin splittings have had only one test against measurement (Sakano et al., arXiv:1205.3005)."}, "notes": ["The bands, and so the gap, were made self-consistent with spin–orbit coupling, with no atom moved.", "The remaining notes are on the crystal's structure and ground state.", "The gap in r²SCAN is typically 20 to 30% too narrow, by our tests."], "structure": {"cell": {"a": 13.223, "b": 14.228, "c": 10.164}, "sites": [["Na", "16b", 0.098, 0.2397, 0], ["Li", "16b", 0.0021, 0.3688, 0.753], ["B", "16b", 0.0349, 0.4235, 0.4691], ["B", "16b", 0.0445, 0.1204, 0.5681], ["B", "16b", 0.0873, 0.4741, 0.9506], ["B", "16b", 0.1226, 0.2939, 0.3366], ["O", "8a", 0, 0, 0.3668], ["O", "8a", 0, 0, 0.8852], ["O", "16b", 0.0394, 0.095, 0.0755], ["O", "16b", 0.0438, 0.3343, 0.3998], ["O", "16b", 0.0553, 0.3941, 0.0369], ["O", "16b", 0.0716, 0.2012, 0.6288], ["O", "16b", 0.1168, 0.0549, 0.5364], ["O", "16b", 0.1179, 0.2046, 0.2847]], "relaxed_in": "r²SCAN", "starting_structure": "a calculated one from the Materials Project"}, "values": {"r²SCAN_gap_without_the_coupling_eV": 6.68, "r²SCAN_gap_with_the_coupling_eV": 6.68, "valence_top_at": "Γ", "conduction_bottom_at": "Γ", "valence_spin_splitting_meV": 0, "valence_spin_splitting_coefficient_α_eV_Å": "under 0.05", "conduction_spin_splitting_meV": 0, "conduction_spin_splitting_coefficient_α_eV_Å": "under 0.05"}, "ground_state": {"method": "r²SCAN", "program": "dft", "energy_above_hull_meV_per_atom": 0, "magnetic_order": "none"}, "notes_on_the_results": {"notes": ["Without the coupling, neither edge is a threefold level that lies clear of the other bands, so no split-off energy is given.", "Spins at the valence edge: the band's two branches lie within 1 meV of each other. Near Γ they have no splitting that is linear in k, or one with a coefficient under 0.05 eV Å.", "Spins at the conduction edge: the band's two branches lie within 1 meV of each other. Near Γ they have no splitting that is linear in k, or one with a coefficient under 0.05 eV Å."]}, "run_times": {"this_property": ["r²SCAN+SOC single point with band energies (52 atoms, 3×3×3 k-mesh, with a search for the band edges over many further k-points): 2.1 min on 16 vCPUs (AMD EPYC)."]}}